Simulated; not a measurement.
{"material": "Cr(110) on SiC(11−20) (4H structure)", "family": "metal films on ceramics with which they would react", "design": {"metal": "Cr(110)", "substrate": "4H-SiC(11-20)"}, "interface": "Cr(110) on SiC(11−20) (4H structure)", "metal_structure": "bcc", "model": "A clean film on a clean face, at 0 K. It is strained to a common cell with at least six of its atoms to a layer, and never to a smaller one or a multiple of that, even where the two lattices match, so it usually meets the face at many different sites. The work of adhesion is the work to part them, or twice the metal's surface energy if that is less. The contact angle follows from it by the Young–Dupré equation.", "method": "r²SCAN+rVV10 with PAW at 450 eV, in our DFT code. The learned potential PET-MAD searched for the face's reconstruction and the film's placing, and DFT relaxed the lowest that it found, with the ceramic's lower half held and the film's outer layers rigid. There is no dipole correction. Each material's crystal and surface energy, and an insulator's band edges, were calculated once beforehand, and aren't among this design's timed runs.", "check_against_measurements": {"summary": "This method failed its check. On 45 pairs that would react, changes in the work of adhesion were 1.3 J/m² from those of liquid drops, mostly read at second hand, where 0.45 was allowed and predicting none gives 0.94. Under half of the large changes had the right sign. The drops' works were divided by 0.78, for temperature. A real drop lies on the products of its reaction, while this film lies on the unreacted crystal. The angle was not scored, and the height and any barrier are unchecked.", "properties": {}}, "warnings": ["This method makes chromium far too magnetic, with 2.4 to 2.8 μB inside test films and a lattice constant of 2.945 Å in our DFT code, and 2.7 μB and 2.950 Å for the crystal in VASP, against a measured 0.62 μB and 2.884 Å (as quoted by Harris-Lee et al. 2021, arXiv:2103.02532). Held nonmagnetic, in cells of other strains, its surface energy was a quarter higher, and its work to part about 0.1 J/m² higher on three oxides and 1.0 higher on one nitride. So its values needn't be real chromium's.", "The pair was screened for reactions by a potential with no spin, which can miss this metal's."], "work_of_adhesion_J_per_m2": 3.93, "work_to_part_J_per_m2": 3.93, "work_to_part_before_sides_relax_J_per_m2": 4.82, "work_to_part_by_PET_MAD_J_per_m2": 4.06, "given_back_as_sides_relax_J_per_m2": {"film": 0.17, "ceramic": 0.71}, "contact_angle_degrees": 75, "metal_surface_energy_J_per_m2": 3.13, "ceramic_surface_energy_mean_of_both_faces_J_per_m2": 3.26, "first_layer_above_highest_ceramic_atom_angstrom": 1.75, "first_layer_to_nearest_ceramic_atom": {"Cr–Si": {"least_angstrom": 2.31, "mean_angstrom": 2.56, "film_atoms": 18, "film_atoms_near_the_least": 12, "near_means_within_angstrom": 0.35}, "Cr–C": {"least_angstrom": 2.03, "mean_angstrom": 2.37, "film_atoms": 18, "film_atoms_near_the_least": 13, "near_means_within_angstrom": 0.35}}, "in_the_top_angstrom_of_a_cell_of_the_bare_face": "4 C and 4 Si", "area_angstrom2": 107.2, "film_principal_strains": [0.044, -0.0697], "angle_as_laid_between_film_shortest_in_plane_bond_and_face_shortest_repeat_degrees": 0.0, "k_mesh": [5, 2, 1], "electron_barrier_with_HSE06_edges_eV": 1.37, "ceramic_HSE06_gap_on_its_mesh_eV": 3.14, "barrier_range_over_the_middle_atoms_eV": 0.27, "barrier_definition": "The bulk's HSE06 conduction edge, lined up on the electrostatic potential at the slab's middle atoms, less the slab's r²SCAN+rVV10 Fermi level. The range is the span of those atoms' line-ups. That span is between single sites of a thin, relaxed slab, and isn't the mean's error. In 173 test designs the innermost atoms alone moved the mean by at most about 0.25 eV.", "bulk_HSE06_and_r2SCAN_edges_seconds_on_16_CPUs": 20, "crystals": ["SiC is indexed in P63mc, with a = 3.075 Å, c = 10.067 Å, as DFT relaxed it. It started from the Materials Project's entry mp-11714, which PET-MAD relaxed first."], "structure_relaxed_by_PET_MAD": {"cell_angstrom": [[5.326, 0.0, 0.0], [0.0, 20.133, 0.0], [0.0, 0.0, 26.581]], "elements": ["Si", "Si", "Si", "Si", "Si", "Si", "Si", "Si", "C", "C", "C", "C", "C", "C", "C", "C", "Si", "Si", "Si", "Si", "Si", "Si", "Si", "Si", "C", "C", "C", "C", "C", "C", "C", "C", "Si", "Si", "Si", "Si", "Si", "Si", "Si", "Si", "C", "C", "C", "C", "C", "C", "C", "C", "Si", "Si", "Si", "Si", "Si", "Si", "C", "C", "C", "C", "C", "C", "Si", "Si", "C", "C", "Si", "Si", "Si", "Si", "Si", "Si", "Si", "Si", "C", "C", "C", "C", "C", "C", "C", "C", "Si", "Si", "Si", "Si", "C", "C", "C", "C", "Si", "Si", "Si", "Si", "C", "C", "C", "C", "Cr", "Cr", "Cr", "Cr", "Cr", "Cr", "Cr", "Cr", "Cr", "Cr", "Cr", "Cr", "Cr", "Cr", "Cr", "Cr", "Cr", "Cr", "Cr", "Cr", "Cr", "Cr", "Cr", "Cr", "Cr", "Cr", "Cr", "Cr", "Cr", "Cr", "Cr", "Cr", "Cr", "Cr", "Cr", "Cr", "Cr", "Cr", "Cr", "Cr", "Cr", "Cr", "Cr", "Cr", "Cr", "Cr", "Cr", "Cr", "Cr", "Cr", "Cr", "Cr", "Cr", "Cr", "Cr", "Cr", "Cr", "Cr", "Cr", "Cr", "Cr", "Cr", "Cr", "Cr", "Cr", "Cr", "Cr", "Cr", "Cr", "Cr", "Cr", "Cr"], "positions_angstrom": [[2.496, 9.962, 5.727], [2.496, 20.029, 5.727], [2.832, 4.929, 5.728], [2.832, 14.996, 5.728], [4.251, 7.463, 5.771], [4.251, 17.53, 5.771], [1.077, 2.43, 5.772], [1.077, 12.497, 5.772], [2.67, 8.221, 5.5], [2.67, 18.287, 5.5], [2.658, 3.188, 5.5], [2.658, 13.254, 5.5], [4.407, 5.729, 5.589], [4.407, 15.796, 5.589], [0.92, 0.696, 5.589], [0.92, 10.763, 5.589], [5.321, 10.085, 7.027], [5.321, 0.018, 7.027], [0.006, 5.052, 7.027], [0.006, 15.118, 7.027], [1.783, 7.565, 6.996], [1.783, 17.632, 6.996], [3.544, 2.532, 6.996], [3.544, 12.598, 6.996], [0.022, 8.208, 7.049], [0.022, 18.274, 7.049], [5.305, 3.175, 7.049], [5.305, 13.241, 7.049], [1.762, 5.681, 7.034], [1.762, 15.748, 7.034], [3.565, 0.648, 7.034], [3.565, 10.714, 7.034], [2.663, 10.066, 8.603], [2.663, -0.0, 8.603], [2.663, 5.033, 8.603], [2.663, 15.1, 8.603], [4.438, 7.549, 8.603], [4.438, 17.616, 8.603], [0.888, 2.516, 8.603], [0.888, 12.583, 8.603], [2.663, 8.18, 8.603], [2.663, 18.246, 8.603], [2.663, 3.146, 8.603], [2.663, 13.213, 8.603], [4.438, 5.656, 8.603], [4.438, 15.723, 8.603], [0.888, 0.623, 8.603], [0.888, 10.69, 8.603], [0.018, 10.053, 10.14], [-0.026, 0.009, 10.112], [0.004, 5.028, 10.102], [0.002, 15.11, 10.149], [1.786, 7.538, 10.126], [1.752, 17.625, 10.132], [0.015, 8.165, 10.158], [-0.025, 18.26, 10.151], [0.001, 3.156, 10.133], [0.012, 13.209, 10.132], [1.773, 5.657, 10.138], [1.783, 15.727, 10.183], [3.559, 2.519, 10.111], [3.562, 12.588, 10.152], [3.53, 0.641, 10.138], [3.567, 10.68, 10.16], [2.72, 10.015, 11.724], [2.6, 0.063, 11.694], [2.661, 5.034, 11.683], [2.668, 15.135, 11.793], [4.484, 7.503, 11.716], [4.386, 17.683, 11.727], [0.895, 2.537, 11.675], [0.924, 12.55, 11.667], [2.707, 8.128, 11.663], [2.62, 18.319, 11.646], [2.662, 3.178, 11.622], [2.674, 13.217, 11.711], [4.438, 5.626, 11.629], [4.432, 15.787, 11.677], [0.843, 0.674, 11.62], [0.944, 10.642, 11.68], [5.443, 9.952, 13.212], [5.179, 20.292, 13.107], [0.029, 4.981, 13.09], [-0.026, 15.08, 13.182], [0.023, 8.024, 13.311], [-0.121, 18.382, 13.247], [5.452, 3.108, 13.278], [5.335, 13.204, 13.085], [1.897, 7.478, 13.209], [1.652, 17.816, 13.145], [3.521, 2.621, 13.166], [3.583, 12.496, 13.235], [1.805, 5.583, 13.3], [1.797, 15.857, 13.377], [3.424, 0.726, 13.218], [3.609, 10.563, 13.286], [5.464, 6.272, 15.028], [7.221, 3.954, 14.898], [9.064, 8.384, 14.913], [5.484, 12.96, 15.004], [7.386, 10.721, 14.996], [8.96, 15.128, 15.095], [5.683, 19.407, 15.159], [7.422, 17.18, 15.27], [9.033, 21.638, 15.211], [8.168, 6.226, 15.087], [4.532, 3.881, 15.073], [6.384, 8.577, 15.115], [8.08, 12.963, 15.391], [4.582, 10.804, 15.21], [6.388, 15.131, 15.285], [8.145, 19.519, 15.037], [4.656, 17.336, 15.066], [6.274, 21.828, 14.993], [7.293, 7.322, 16.987], [9.049, 5.051, 16.975], [5.498, 9.575, 17.018], [7.233, 14.014, 17.145], [9.06, 11.8, 17.085], [5.492, 16.226, 17.087], [7.295, 20.668, 17.04], [9.1, 18.455, 17.022], [5.531, 22.919, 16.959], [6.382, 5.046, 16.95], [8.151, 22.921, 17.004], [4.622, 7.329, 16.984], [6.376, 11.766, 17.107], [8.165, 9.568, 17.009], [4.611, 14.016, 17.115], [6.439, 18.433, 17.086], [8.221, 16.207, 17.12], [4.646, 20.652, 17.036], [5.508, 6.167, 18.998], [7.283, 3.93, 18.998], [9.058, 8.404, 18.998], [5.508, 12.878, 18.998], [7.283, 10.641, 18.998], [9.058, 15.115, 18.998], [5.508, 19.589, 18.998], [7.283, 17.352, 18.998], [9.058, 21.826, 18.998], [8.171, 6.167, 18.998], [4.62, 3.93, 18.998], [6.396, 8.404, 18.998], [8.171, 12.878, 18.998], [4.62, 10.641, 18.998], [6.396, 15.115, 18.998], [8.171, 19.589, 18.998], [4.62, 17.352, 18.998], [6.396, 21.826, 18.998], [7.283, 7.285, 21.081], [9.058, 5.048, 21.081], [5.508, 9.522, 21.081], [7.283, 13.996, 21.081], [9.058, 11.759, 21.081], [5.508, 16.233, 21.081], [7.283, 20.707, 21.081], [9.058, 18.47, 21.081], [5.508, 22.944, 21.081], [6.396, 5.048, 21.081], [8.171, 22.944, 21.081], [4.62, 7.285, 21.081], [6.396, 11.759, 21.081], [8.171, 9.522, 21.081], [4.62, 13.996, 21.081], [6.396, 18.47, 21.081], [8.171, 16.233, 21.081], [4.62, 20.707, 21.081]]}, "structure_relaxed_by_DFT": {"cell_angstrom": [[5.326, 0.0, 0.0], [0.0, 20.133, 0.0], [0.0, 0.0, 26.581]], "elements": ["Si", "Si", "Si", "Si", "Si", "Si", "Si", "Si", "C", "C", "C", "C", "C", "C", "C", "C", "Si", "Si", "Si", "Si", "Si", "Si", "Si", "Si", "C", "C", "C", "C", "C", "C", "C", "C", "Si", "Si", "Si", "Si", "Si", "Si", "Si", "Si", "C", "C", "C", "C", "C", "C", "C", "C", "Si", "Si", "Si", "Si", "Si", "Si", "C", "C", "C", "C", "C", "C", "Si", "Si", "C", "C", "Si", "Si", "Si", "Si", "Si", "Si", "Si", "Si", "C", "C", "C", "C", "C", "C", "C", "C", "Si", "Si", "Si", "Si", "C", "C", "C", "C", "Si", "Si", "Si", "Si", "C", "C", "C", "C", "Cr", "Cr", "Cr", "Cr", "Cr", "Cr", "Cr", "Cr", "Cr", "Cr", "Cr", "Cr", "Cr", "Cr", "Cr", "Cr", "Cr", "Cr", "Cr", "Cr", "Cr", "Cr", "Cr", "Cr", "Cr", "Cr", "Cr", "Cr", "Cr", "Cr", "Cr", "Cr", "Cr", "Cr", "Cr", "Cr", "Cr", "Cr", "Cr", "Cr", "Cr", "Cr", "Cr", "Cr", "Cr", "Cr", "Cr", "Cr", "Cr", "Cr", "Cr", "Cr", "Cr", "Cr", "Cr", "Cr", "Cr", "Cr", "Cr", "Cr", "Cr", "Cr", "Cr", "Cr", "Cr", "Cr", "Cr", "Cr", "Cr", "Cr", "Cr", "Cr"], "positions_angstrom": [[2.496, 9.962, 5.727], [2.496, 20.029, 5.727], [2.832, 4.929, 5.728], [2.832, 14.996, 5.728], [4.251, 7.463, 5.771], [4.251, 17.53, 5.771], [1.077, 2.43, 5.772], [1.077, 12.497, 5.772], [2.67, 8.221, 5.5], [2.67, 18.287, 5.5], [2.658, 3.188, 5.5], [2.658, 13.254, 5.5], [4.407, 5.729, 5.589], [4.407, 15.796, 5.589], [0.92, 0.696, 5.589], [0.92, 10.763, 5.589], [5.321, 10.085, 7.027], [5.321, 0.018, 7.027], [0.006, 5.052, 7.027], [0.006, 15.118, 7.027], [1.783, 7.565, 6.996], [1.783, 17.632, 6.996], [3.544, 2.532, 6.996], [3.544, 12.598, 6.996], [0.022, 8.208, 7.049], [0.022, 18.274, 7.049], [5.305, 3.175, 7.049], [5.305, 13.241, 7.049], [1.762, 5.681, 7.034], [1.762, 15.748, 7.034], [3.565, 0.648, 7.034], [3.565, 10.714, 7.034], [2.663, 10.066, 8.603], [2.663, -0.0, 8.603], [2.663, 5.033, 8.603], [2.663, 15.1, 8.603], [4.438, 7.549, 8.603], [4.438, 17.616, 8.603], [0.888, 2.516, 8.603], [0.888, 12.583, 8.603], [2.663, 8.18, 8.603], [2.663, 18.246, 8.603], [2.663, 3.146, 8.603], [2.663, 13.213, 8.603], [4.438, 5.656, 8.603], [4.438, 15.723, 8.603], [0.888, 0.623, 8.603], [0.888, 10.69, 8.603], [0.018, 10.061, 10.137], [-0.012, 0.004, 10.114], [-0.002, 5.031, 10.111], [-0.004, 15.108, 10.146], [1.783, 7.547, 10.127], [1.759, 17.625, 10.125], [0.01, 8.172, 10.155], [-0.014, 18.258, 10.151], [0.001, 3.154, 10.135], [0.014, 13.216, 10.13], [1.767, 5.659, 10.132], [1.774, 15.733, 10.178], [3.56, 2.519, 10.11], [3.566, 12.596, 10.145], [3.546, 0.637, 10.132], [3.568, 10.69, 10.153], [2.708, 10.033, 11.717], [2.63, 0.039, 11.683], [2.662, 5.027, 11.669], [2.661, 15.124, 11.779], [4.46, 7.521, 11.713], [4.399, 17.664, 11.721], [0.901, 2.525, 11.674], [0.933, 12.565, 11.665], [2.694, 8.153, 11.662], [2.641, 18.297, 11.635], [2.664, 3.162, 11.631], [2.678, 13.232, 11.691], [4.422, 5.646, 11.629], [4.422, 15.78, 11.677], [0.876, 0.658, 11.622], [0.945, 10.671, 11.659], [5.394, 9.981, 13.157], [5.233, 20.217, 13.09], [0.013, 4.991, 13.086], [0.001, 15.069, 13.147], [0.008, 8.101, 13.27], [-0.075, 18.327, 13.254], [5.405, 3.132, 13.231], [5.356, 13.218, 13.08], [1.814, 7.473, 13.161], [1.695, 17.749, 13.122], [3.572, 2.552, 13.123], [3.628, 12.54, 13.178], [1.784, 5.599, 13.233], [1.785, 15.81, 13.389], [3.487, 0.667, 13.208], [3.591, 10.638, 13.261], [5.447, 6.195, 15.189], [7.198, 3.903, 14.862], [9.016, 8.385, 14.94], [5.41, 12.921, 15.083], [7.308, 10.688, 14.946], [8.882, 15.045, 15.074], [5.534, 19.399, 15.253], [7.279, 17.194, 15.346], [8.947, 21.648, 15.254], [8.135, 6.168, 15.097], [4.489, 3.834, 15.112], [6.324, 8.535, 15.162], [8.024, 12.887, 15.419], [4.544, 10.764, 15.252], [6.278, 15.093, 15.336], [8.07, 19.476, 15.025], [4.49, 17.256, 15.06], [6.288, 21.733, 15.059], [7.199, 7.284, 17.216], [8.953, 5.01, 17.206], [5.412, 9.519, 17.241], [7.169, 13.971, 17.333], [8.976, 11.745, 17.311], [5.399, 16.192, 17.291], [7.19, 20.648, 17.254], [8.992, 18.416, 17.258], [5.417, 22.9, 17.216], [6.306, 5.01, 17.204], [8.061, 22.9, 17.215], [4.522, 7.278, 17.217], [6.289, 11.731, 17.293], [8.077, 9.517, 17.216], [4.535, 13.973, 17.308], [6.349, 18.4, 17.292], [8.118, 16.17, 17.307], [4.546, 20.633, 17.258], [5.421, 6.133, 19.362], [7.196, 3.896, 19.362], [8.972, 8.37, 19.362], [5.421, 12.844, 19.362], [7.196, 10.607, 19.362], [8.972, 15.081, 19.362], [5.421, 19.555, 19.362], [7.196, 17.318, 19.362], [8.972, 21.792, 19.362], [8.084, 6.133, 19.362], [4.534, 3.896, 19.362], [6.309, 8.37, 19.362], [8.084, 12.844, 19.362], [4.534, 10.607, 19.362], [6.309, 15.081, 19.362], [8.084, 19.555, 19.362], [4.534, 17.318, 19.362], [6.309, 21.792, 19.362], [7.196, 7.252, 21.444], [8.972, 5.015, 21.444], [5.421, 9.489, 21.444], [7.196, 13.963, 21.444], [8.972, 11.726, 21.444], [5.421, 16.2, 21.444], [7.196, 20.674, 21.444], [8.972, 18.437, 21.444], [5.421, 22.911, 21.444], [6.309, 5.015, 21.444], [8.084, 22.911, 21.444], [4.534, 7.252, 21.444], [6.309, 11.726, 21.444], [8.084, 9.489, 21.444], [4.534, 13.963, 21.444], [6.309, 18.437, 21.444], [8.084, 16.2, 21.444], [4.534, 20.674, 21.444]]}, "notes_on_the_results": {"warnings": ["By PET-MAD's energies of known phases, these two would react, by 0.17 eV an atom. This is their contact before any new phase has grown."]}, "run_times": ["search of a film's placings with PET-MAD (168 atoms): 136 s on 16 vCPUs (AMD EPYC).", "r²SCAN+rVV10 relaxation of a slab in our DFT code (168 atoms): 843 s on 60 vCPUs (Intel Xeon).", "r²SCAN+rVV10 relaxation of a slab in our DFT code, 5 runs (72 to 96 atoms): 108 to 927 s each on 16 vCPUs (Intel Xeon).", "r²SCAN+rVV10 levels of a slab in our DFT code (168 atoms): 211 s on 60 vCPUs (Intel Xeon)."]}